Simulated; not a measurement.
{"formula": "GaCr2V2Se8", "space_group": "Imm2", "property": "magnetic ground state among collinear orders", "method": {"name": "r²SCAN", "program": "dft", "known_error": "On metals of V to Ni other than oxides and halides in our tests, it told rightly whether a magnet has a net moment or is an antiferromagnet in 82 of 96, made strong magnets' net moments 14% too large on average, and gave moments to 13 of 22 that have no magnetic order. Its competing phases and elements may have used any of our builds. Put on one zero, their energies agreed within 0.13 meV per atom in nine of ten, but about one magnetic run in fifty ended in another state."}, "notes": ["The moments are spins alone, and a site's is that within a sphere whose radius is about 0.4 of its atom's shortest bond.", "A label such as Se1 counts that element's sites, in the structure's order.", "The polarisation is averaged over about 0.1 eV.", "Moments that are too large can reverse the polarisation's sign, as they do in iron.", "In our tests r²SCAN made most magnetic metals' net moments too large, a few by over half. A weak moment can be several times too large, and even a large one may not be real."], "caution": "Some of these results are doubtful; see the notes after them.", "values": {"magnetic_order": "ferromagnetic", "kind_of_order_is_decided_in_this_method": true, "net_moment_μB_per_formula_unit": 9.0, "magnetisation_T": 0.38, "site_moments_μB": {"Cr": 2.86, "V": 1.7, "Se1": -0.16, "Se2": -0.09, "Se3": -0.17, "Se4": -0.1}, "spin_polarisation_at_fermi_level_percent": 99, "list_of_orders": [{"order": "parallel spins", "energy_meV_per_magnetic_atom": 0}, {"order": "spins opposed in none of the V–V pairs at 3.16 Å, none of the Cr–V pairs at 3.34 Å, none of the Cr–Cr pairs at 3.91 Å, half of the Cr–V pairs at 4.00 Å and all of the V–V pairs at 4.15 Å", "energy_meV_per_magnetic_atom": 16.5}, {"order": "spins opposed in none of the V–V pairs at 3.16 Å, none of the Cr–V pairs at 3.34 Å, all of the Cr–Cr pairs at 3.91 Å, half of the Cr–V pairs at 4.00 Å and none of the V–V pairs at 4.15 Å", "energy_meV_per_magnetic_atom": 17.7}, {"order": "Cr opposed to V (spins opposed in none of the V–V pairs at 3.16 Å, all of the Cr–V pairs at 3.34 Å, none of the Cr–Cr pairs at 3.91 Å, all of the Cr–V pairs at 4.00 Å and none of the V–V pairs at 4.15 Å)", "energy_meV_per_magnetic_atom": 70}, {"order": "spins opposed in all of the V–V pairs at 3.16 Å, half of the Cr–V pairs at 3.34 Å, none of the Cr–Cr pairs at 3.91 Å, none of the Cr–V pairs at 4.00 Å and none of the V–V pairs at 4.15 Å", "energy_meV_per_magnetic_atom": 120}]}, "structure": {"cell": {"a": 7.312, "b": 7.364, "c": 10.353}, "sites": [["Ga", "2a", 0, 0, 0], ["Cr", "4d", 0, 0.2342, 0.3755], ["V", "4c", 0.2161, 0, 0.6052], ["Se", "4c", 0.2426, 0, 0.3696], ["Se", "4c", 0.2663, 0, 0.861], ["Se", "4d", 0, 0.2511, 0.6186], ["Se", "4d", 0, 0.275, 0.1296]], "relaxed_in": "r²SCAN", "starting_structure": "a calculated one from the Materials Project"}, "ground_state": {"method": "r²SCAN", "program": "dft", "energy_above_hull_meV_per_atom": 9}, "notes_on_the_results": {"notes": ["By their coarse meshes of k-points, the list's energies can be several meV off.", "This is the lowest state found from 14 collinear starts. The list's distances and energies, per Cr or V atom, are from rougher runs with fewer k-points, on the structure relaxed from parallel spins. With the two compared states relaxed and with the full k-points, the best other state lies 15.7 meV per Cr or V atom higher. The list leaves out further states, from +21 up.", "The minority spin has a gap of 0.47 eV, with the Fermi level within 0.05 eV of its upper edge.", "The ground state's bands, in r²SCAN, touch or overlap only slightly, and that functional can close a real gap."]}}